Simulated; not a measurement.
{"formula": "Mo2C", "space_group": "Pbcn", "property": "surface energy and work function", "of": {"face": "(1 1 1)", "termination": "Mo, with Mo at 0.51 Å, Mo at 0.77 Å and 2 C at 0.99 Å beneath it as cut"}, "method": {"name": "r²SCAN on a slab", "program": "dft", "known_error": "In our r²SCAN tests, work functions were 0.2 eV too low on average and up to 0.7 (37 faces of 16 crystals), and five elements' mean surface energies within 21% of measurement; compounds' are untested."}, "notes": ["The surface stress is rough: in our test on one face of a metal, it went from 0.8 to 1.9 N/m with the mesh and the thickness.", "The cut breaks 48.8 Mo–Mo (2.87 to 3.03 Å) and 12.2 Mo–C (2.09 to 2.13 Å) bonds per nm², for the two new faces together.", "The slab is bare and stoichiometric. A learned potential (PET-OMat) chose its cut and starting positions, from which r²SCAN relaxed it. A reconstruction may have been missed, and no other thickness was tried."], "values": {"surface_energy_J_per_m2": 2.73, "work_function_eV": 3.9, "tensile_surface_stress_averaged_over_directions_N_per_m": 2.0, "outer_atoms_move_out_from_slab_middle_A": {"Mo": -0.24}}, "measured": ["Measured on Mo2C (phase not stated): work function 4.74 eV."], "structure": {"cell": {"a": 4.722, "b": 6.056, "c": 5.209}, "sites": [["Mo", "8d", 0.2455, 0.1223, 0.0794], ["C", "4c", 0, 0.3776, 0.25]], "relaxed_in": "r²SCAN", "starting_structure": "a calculated one from the Materials Project", "slab": {"atoms": 48, "thickness_A": 12.1, "surface_cell": {"a": 7.03, "b": 7.68, "gamma": 65.6}}}, "ground_state": {"method": "r²SCAN", "program": "dft", "energy_above_hull_meV_per_atom": 0, "magnetic_order": "none"}, "run_times": {"this_property": ["The learned potential PET-OMat, first guess at the structure, which DFT may not use (12 atoms): 12 s on 4 vCPUs (AMD EPYC).", "The learned potential PET-OMat, screening and relaxations of candidate slabs, 3 runs (at most 112 atoms): from 35 s (1 face) to 2.6 min (14 faces) on 16 vCPUs, summing to 3.9 min.", "r²SCAN relaxation in a fixed cell, 4 runs (cell with vacuum): from 58 s (24 atoms, 56 k-points, 6 steps) to 4.3 min (24 atoms, 48 k-points, 12 steps) on 16 vCPUs (AMD EPYC), summing to 11 min.", "r²SCAN single point, 7 runs: from 9 s (12 atoms, 1,452 k-points) to 2.0 min (48 atoms, 64 k-points, cell with vacuum) on 16 vCPUs (AMD EPYC), summing to 4.5 min.", "Together these used 5.3 vCPU-hours.", "These runs were for 4 cuts of its faces together."]}}